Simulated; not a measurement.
{"formula": "Zr2Ni2In", "space_group": "P4/mbm", "property": "surface energy and work function", "of": {"face": "(2 0 1)", "termination": "Ni, with Zr at 0.21 Å beneath it as cut"}, "method": {"name": "r²SCAN on a slab", "program": "dft", "known_error": "In our r²SCAN tests, work functions were 0.2 eV too low on average and up to 0.7 (37 faces of 16 crystals), and five elements' mean surface energies within 21% of measurement; compounds' are untested."}, "notes": ["The slab has no spin, so any moment that Ni would take up at the face is left out.", "The surface stress is rough: in our test on one face of a metal, it went from 0.8 to 1.9 N/m with the mesh and the thickness.", "The cut breaks 17.1 Zr–Ni (2.68 to 2.70 Å), 11.4 Zr–In (3.15 Å), 8.5 Zr–Zr (3.32 to 3.41 Å), 5.7 Ni–In (2.84 Å) and 2.8 In–In (3.32 Å) bonds per nm², for the two new faces together.", "The slab is bare and stoichiometric. A learned potential (PET-OMat) chose its cut and starting positions, from which r²SCAN relaxed it. A reconstruction may have been missed, and no other thickness was tried."], "structure": {"cell": {"a": 7.178, "c": 3.323}, "sites": [["Zr", "4g", 0.1678, 0.6678, 0], ["Ni", "4h", 0.3751, 0.8751, 0.5], ["In", "2b", 0, 0, 0.5]], "relaxed_in": "r²SCAN", "starting_structure": "a calculated one from the Materials Project", "slab": {"atoms": 50, "thickness_A": 12.2, "surface_cell": {"a": 7.18, "b": 9.78, "gamma": 90.0}}}, "values": {"surface_energy_J_per_m2": 1.7, "work_function_eV": 3.91, "tensile_surface_stress_averaged_over_directions_N_per_m": 1.6, "outer_atoms_move_out_from_slab_middle_A": {"Ni": -0.27}}, "ground_state": {"method": "r²SCAN", "program": "dft", "energy_above_hull_meV_per_atom": 0, "magnetic_order": "none"}, "run_times": {"this_property": ["The learned potential PET-OMat, first guess at the structure, which DFT may not use (10 atoms): 8 s on 4 vCPUs (Intel Xeon).", "The learned potential PET-OMat, screening and relaxations of candidate slabs, 3 runs (at most 112 atoms): from 44 s (1 face) to 3.5 min (10 faces) on 16 vCPUs (AMD EPYC), summing to 5.1 min.", "r²SCAN relaxation in a fixed cell, 5 runs (cell with vacuum): from 33 s (20 atoms, 66 k-points, 5 steps) to 3.5 min (60 atoms, 22 k-points, 5 steps) on 16 vCPUs, summing to 8.3 min.", "r²SCAN single point, 9 runs: from 18 s (10 atoms, 1,360 k-points) to 2.4 min (60 atoms, 51 k-points, cell with vacuum) on 16 vCPUs (AMD EPYC), summing to 9.2 min.", "Together these used 6.0 vCPU-hours.", "These runs were for 5 cuts of its faces together."]}}